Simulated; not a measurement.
{"formula": "CaV(CO3)2", "space_group": "R-3", "property": "band gap", "method": {"name": "HSE06, without phonons or spin–orbit coupling", "program": "dft", "known_error": "In our tests on seven magnetic oxides of Ti or V, HSE06's gap was 0.9 to 2.2 eV wider than the measured one."}, "notes": ["The least direct gap is taken within one spin.", "HSE06's band edges were sought on its k-mesh, at points where the ground state's bands lie at or near their edges, and where its own levels pointed to a narrower gap. So a place that symmetry doesn't fix is usually taken from those bands, and is only rough.", "Excitations within a partly filled d shell can absorb light far below this gap.", "Coordinates of k are in the reciprocal axes of the conventional cell.", "The remaining notes are on the crystal's structure and ground state.", "r²SCAN+U can choose the wrong magnetic order, or give one to a crystal that really has none."], "caution": "The crystal's structure or ground state is in some doubt; see the notes after the results.", "values": {"band_gap_eV": 3.8, "gap_type": "indirect", "valence_top_at": "zone-boundary point k = (0.5, 0, 0.5)", "conduction_bottom_at": "near k = (0.02, 0.39, 0.67)", "least_direct_gap_eV": 3.85, "least_direct_gap_at": "zone-boundary point k = (0, 0.5, 1)", "sizes_of_the_largest_moments_within_atomic_spheres_μB": {"V": 2.3}}, "structure": {"cell": {"a": 4.872, "c": 16.019}, "sites": [["Ca", "3a", 0, 0, 0], ["V", "3b", 0, 0, 0.5], ["C", "6c", 0, 0, 0.2438], ["O", "18f", 0.0224, 0.2744, 0.2447]], "relaxed_in": "r²SCAN+U (U = 1 eV on V)", "starting_structure": "a calculated one from the Open Quantum Materials Database"}, "ground_state": {"method": "r²SCAN+U", "program": "dft", "energy_above_hull_meV_per_atom": 15, "band_gap_eV": 2.71, "magnetic_order": "ferromagnetic", "kind_of_order_is_decided_in_this_method": false}, "notes_on_the_results": {"notes": ["Both edges belong to the majority spin.", "The remaining notes are on the crystal's structure and ground state.", "The magnetic order is undecided, since the lowest states are too close to rank with confidence.", "The gap depends on the order: in r²SCAN+U and on the same k-points, another state, with opposed spins and no net moment, has a gap that is 0.08 eV wider."]}, "run_times": {"this_property": ["HSE06 single point with band energies (10 atoms, 81 k-points, bands at 4 k-points, spin-polarised): 26 s on 16 vCPUs (AMD EPYC)."]}}